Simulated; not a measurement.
{"formula": "CsSnI3", "space_group": "Pnma", "property": "the gap, split-off energies, and Rashba and valley splittings of an insulator", "method": {"name": "a study of the band edges with spin–orbit coupling, starting from the crystal as relaxed in r²SCAN+rVV10", "program": "dft", "settings": {"functional": "r2SCAN"}, "run_in": "r²SCAN with spin–orbit coupling", "as_run": ["The DFT code calculated the crystal again in r²SCAN with spin–orbit coupling, self-consistently and with no atom moved."], "in_general": "The DFT code finds the band edges self-consistently with spin–orbit coupling, on the ground state's structure. A Rashba or other linear coefficient is half the slope at which the spins' branches part, from where time reversal joins them. In r²SCAN, split-off energies lie typically 5% under the measurements in Carrier and Wei (arXiv:cond-mat/0403409). One giant Rashba splitting matches Sakano's photoemission (arXiv:1205.3005). The gaps are too narrow. The DFT code gives the levels and spins. Our own scripts take their differences and slopes, and take the crystal field out of a split-off energy by Hopfield's model.", "caveats": ["Two forms have this group. This is the black perovskite, and the yellow form is calculated apart."]}, "notes": ["The DFT code calculated the crystal again in r²SCAN with spin–orbit coupling, self-consistently and with no atom moved.", "The crystal has an inversion, which with time reversal keeps every level twofold, so no band's spins are split."], "values": {"band_gap_with_spin–orbit_coupling_in_r²SCAN_in_eV": 0.51, "split-off_energy_of_the_valence_edge_in_r²SCAN_in_eV": null, "spin_splitting_at_the_valence_edge_in_r²SCAN_in_meV": 0, "linear_coefficient_of_the_valence_edge's_spin_splitting_in_r²SCAN_in_eV_Å": 0, "share_of_Rashba's_pattern_in_the_valence_edge's_spins_in_r²SCAN_in_%": 0, "share_of_the_valence_edge's_spins_on_one_axis_in_r²SCAN_in_%": null, "overall_share_of_the_valence_edge's_spins_on_one_axis_in_r²SCAN_in_%": null, "split-off_energy_of_the_conduction_edge_in_r²SCAN_in_eV": null, "spin_splitting_at_the_conduction_edge_in_r²SCAN_in_meV": 0, "linear_coefficient_of_the_conduction_edge's_spin_splitting_in_r²SCAN_in_eV_Å": 0, "share_of_Rashba's_pattern_in_the_conduction_edge's_spins_in_r²SCAN_in_%": 0, "share_of_the_conduction_edge's_spins_on_one_axis_in_r²SCAN_in_%": null, "overall_share_of_the_conduction_edge's_spins_on_one_axis_in_r²SCAN_in_%": null, "valley_splitting_of_the_valence_edge_in_r²SCAN_in_meV": 0}, "structure": {"cell": {"a": 8.816, "b": 12.326, "c": 8.381}, "sites": [["Cs", "4c", 0.07, 0.25, 0.526], ["Sn", "4a", 0, 0, 0], ["I", "4c", 0.0018, 0.25, 0.0623], ["I", "8d", 0.1992, 0.5311, 0.3055]], "relaxed_in": "r²SCAN+rVV10", "starting_structure": "a calculated one from the Materials Project"}, "notes_on_the_results": {"notes": ["Band gap with the coupling: 0.51 eV, direct, at Γ, against 0.82 eV without it.", "Without the coupling, the conduction edge at Γ has three levels within 199 meV. With it, the second pair of levels there lies 392 meV higher than the first, and the third 507 meV higher. The closest fit to one threefold level has a split-off energy of 426 meV. That doesn't count as a value, since without the coupling another level lies only 173 meV beyond them, and may be among those pairs.", "Without the coupling, the valence edge isn't a threefold level that lies clear of the other bands, so it gets no split-off energy."]}, "run_times": {"this_calculation": ["r²SCAN single point (20 atoms, 18 k-points): 28 s on 4 vCPUs (Intel Xeon).", "r²SCAN single point (20 atoms, 54 k-points): 12 s on 16 vCPUs (AMD EPYC).", "r²SCAN single point with band energies, 5 runs (20 atoms, 24 k-points): from 10 s (bands at 10 k-points) to 22 s (bands at 52 k-points) on 16 vCPUs, summing to 65 s.", "r²SCAN+SOC single point with band energies (20 atoms, 24 k-points, with a search for the band edges over many further k-points): 43 s on 16 vCPUs (AMD EPYC).", "Together these used 34 vCPU-minutes."]}}